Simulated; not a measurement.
{"formula": "Y3Zn3Ga8", "space_group": "Immm", "property": "Bader charges", "method": {"name": "r²SCAN, with Bader's analysis of the density", "program": "our DFT code", "known_error": "In our tests on over 100 crystals, our DFT code's and VASP's mean charges of an element differed by 0.01 e in the median, and by about 0.3 e at most, in perchlorates, where our DFT code's match a calculation with all the electrons."}, "notes": ["Sites are numbered by element in the order of the structure's list, and are given only where an element's atoms differ by 0.05 e or more.", "A Bader charge is not an oxidation state: in a salt it's usually smaller, and in an alloy it also counts how the atoms share the space.", "Our own script averages the atoms' charges, and gives any maximum of the density on a bond between two like atoms of a non-metal or metalloid to those atoms.", "Electrons between the atoms, as in an electride, count as an atom's unless the density has a maximum there."], "structure": {"cell": {"a": 4.182, "b": 9.751, "c": 12.514}, "sites": [["Y", "2a", 0, 0, 0], ["Y", "4i", 0, 0, 0.3132], ["Zn", "2d", 0.5, 0, 0.5], ["Zn", "4h", 0, 0.2062, 0.5], ["Ga", "8l", 0, 0.2808, 0.1383], ["Ga", "8l", 0, 0.371, 0.3409]], "relaxed_in": "r²SCAN", "starting_structure": "a calculated one from the Alexandria database"}, "values": {"mean_charges_e": {"Y": 1.57, "Zn": -0.22, "Ga": -0.5}, "charges_of_unlike_sites_e": {"Ga1": -0.44, "Ga2": -0.57}, "mean_basin_volumes_Å3": {"Y": 16.3, "Zn": 16.6, "Ga": 19.5}}, "ground_state": {"method": "r²SCAN", "program": "our DFT code", "energy_above_hull_meV_per_atom": 42, "magnetic_order": "none"}, "run_times": {"this_property": ["Our DFT code, r²SCAN single point with Bader charges (14 atoms, 375 k-points): 17 s on 16 vCPUs (AMD EPYC)."]}}